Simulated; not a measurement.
{"formula": "KGaSnS4", "space_group": "P-1", "property": "orbital make-up of the electronic states", "method": {"name": "r²SCAN+rVV10, with Löwdin's projections of the states", "program": "our DFT code", "known_error": "In our tests on 61 crystals, our DFT code and VASP agreed within 0.05 eV on a centre and 1 point on a share nine times in ten, but another choice of orbitals often changes a share by 10 to 60% of itself, and typically moves a centre by 0.1 eV, or by 0.3 for an early metal's d and 0.7 for a metal's p."}, "notes": ["Our DFT code projects the states on free atoms' orbitals, made orthogonal by Löwdin's method, and our own script averages over energy, so counts and shares are approximate.", "A shell's centre is the mean energy of the middle 80% of its filled states, over all its element's atoms, and its marks are the means around their 10% and 90% points. Its count includes its share of the bonds, so a formally empty shell has one too.", "Energies are from the valence-band top, and states are counted down to −17 eV. A shell may have gaps between its marks, so its centre is a mean and needn't be a level. Weight in a distant band can pull a mark far out, and the centre too.", "The shares of the highest filled and the lowest empty state are means over any states that are degenerate with them. Those within 0.3 eV can differ, since a flatter band nearby can outweigh that state.", "The rest of the states lies in shells that aren't named, such as most elements' outer s, or in no orbital, as between the atoms. Most metals' empty p shells aren't projected on, so their neighbours' counts and shares take in part of that weight.", "These states are calculated without spin–orbit coupling, which would split Sn 5p.", "The remaining notes are on the crystal's structure and ground state.", "The gap in r²SCAN+rVV10 is typically 20 to 30% too narrow, by our tests."], "structure": {"cell": {"a": 7.075, "b": 7.9, "c": 14.989, "alpha": 84.35, "beta": 88.48, "gamma": 65.06}, "sites": [["K", "2i", 0.0792, 0.2853, 0.1424], ["K", "2i", 0.3378, 0.3207, 0.4835], ["Ga", "2i", 0.0085, 0.7345, 0.2372], ["Ga", "2i", 0.485, 0.2473, 0.7354], ["Sn", "2i", 0.0719, 0.996, 0.3914], ["Sn", "2i", 0.3596, 0.6724, 0.0604], ["S", "2i", 0.0011, 0.7363, 0.083], ["S", "2i", 0.1064, 0.752, 0.5108], ["S", "2i", 0.1451, 0.958, 0.7338], ["S", "2i", 0.152, 0.4372, 0.6969], ["S", "2i", 0.3348, 0.5781, 0.2973], ["S", "2i", 0.3979, 0.0049, 0.3532], ["S", "2i", 0.4243, 0.6609, 0.9004], ["S", "2i", 0.4682, 0.8865, 0.1203]], "relaxed_in": "r²SCAN+rVV10", "starting_structure": "a calculated one from the Open Quantum Materials Database"}, "values": {"filled_shells": {"K 3p": {"electrons_per_atom": 6.0, "centre_eV": -12.73, "lower_mark_eV": -13.0, "upper_mark_eV": -12.4}, "Ga 4s": {"electrons_per_atom": 0.9, "centre_eV": -7.05, "lower_mark_eV": -12.9, "upper_mark_eV": -4.2}, "Ga 4p": {"electrons_per_atom": 1.7, "centre_eV": null, "lower_mark_eV": null, "upper_mark_eV": -1.5}, "Sn 5s": {"electrons_per_atom": 1.2, "centre_eV": -7.77, "lower_mark_eV": -13.4, "upper_mark_eV": -5.1}, "Sn 5p": {"electrons_per_atom": 1.9, "centre_eV": null, "lower_mark_eV": null, "upper_mark_eV": -1.8}, "S 3p": {"electrons_per_atom": 4.7, "centre_eV": -1.76, "lower_mark_eV": -4.7, "upper_mark_eV": -0.4}}, "shares_within_0.3_eV_of_the_valence_band_top_percent": {"S 3p": 96, "Sn 5p": 1, "Ga 4p": 1, "the rest": 2}, "shares_within_0.3_eV_of_the_conduction_band_bottom_percent": {"S 3p": 45, "Sn 5s": 33, "Ga 4p": 3, "Sn 5p": 2, "Ga 4s": 1, "the rest": 16}, "shares_of_the_highest_filled_state_percent": {"S 3p": 96, "Ga 4p": 1, "Sn 5p": 1, "the rest": 2}, "shares_of_the_lowest_empty_state_percent": {"S 3p": 37, "Sn 5s": 30, "Ga 4p": 3, "Sn 5p": 1, "the rest": 29}}, "ground_state": {"method": "r²SCAN+rVV10", "program": "our DFT code", "energy_above_hull_meV_per_atom": 31, "magnetic_order": "none"}, "notes_on_the_results": {"notes": ["Part of Ga 4p lies far down, among the s bands, which pull its lower mark down to −12.2 eV, and can pull its centre too, which comes out at −5.66 eV, so neither is given as a value.", "Part of Sn 5p lies far down, among the s bands, which pull its lower mark down to −12.3 eV, and can pull its centre too, which comes out at −5.32 eV, so neither is given as a value.", "The highest energy at which K 3p holds most of the states is −12.45 eV, with no empty range between that and the next filled states."]}, "run_times": {"this_property": ["Our DFT code, r²SCAN+rVV10 single point with density of states (28 atoms, 48 k-points, 288-point k-mesh for the density of states): 3.7 min on 16 vCPUs (Intel Xeon)."]}}